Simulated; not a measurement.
{"formula": "C18H12Fe2O7S", "space_group": "P-1", "property": "Bader charges", "method": {"name": "r²SCAN+rVV10, with Bader's analysis of the density", "program": "our DFT code", "known_error": "In our tests on over 100 crystals, our DFT code's and VASP's mean charges of an element differed by 0.01 e in the median, and by about 0.3 e at most, in perchlorates, where our DFT code's match a calculation with all the electrons."}, "notes": ["Sites are numbered by element in the order of the structure's list, and are given only where an element's atoms differ by 0.05 e or more.", "A Bader charge is not an oxidation state: in a salt it's usually smaller, and in an alloy it also counts how the atoms share the space.", "Our own script averages the atoms' charges, and gives any maximum of the density on a bond between two like atoms of a non-metal or metalloid to those atoms.", "The remaining notes are on the crystal's structure and ground state.", "In a crystal of molecules, the gap in r²SCAN+rVV10 was typically 35 to 45% narrower than by G₀W₀ in our tests."], "values": {"mean_charges_e": {"Fe": 0.84, "H": 0.07, "C": 0.33, "O": -1.19, "S": -0.22}, "charges_of_unlike_sites_e": {"H1": 0.06, "H2": 0.07, "H3": 0.11, "H4": 0.08, "H5": 0.08, "H6": 0.06, "H7": 0.05, "H8": 0.05, "H9": 0.09, "H10": 0.06, "H11": 0.09, "H12": 0.06, "C1": -0.18, "C2": -0.14, "C3": -0.14, "C4": -0.11, "C5": 1.0, "C6": 1.05, "C7": 1.59, "C8": 0.95, "C9": 0.0, "C10": -0.18, "C11": -0.16, "C12": 1.01, "C13": -0.04, "C14": 1.01, "C15": 0.44, "C16": 0.0, "C17": -0.05, "C18": -0.02, "O1": -1.19, "O2": -1.14, "O3": -1.2, "O4": -1.24, "O5": -1.22, "O6": -1.19, "O7": -1.19}, "mean_basin_volumes_Å3": {"Fe": 9.1, "H": 6.4, "C": 9.7, "O": 18.2, "S": 21.9}}, "structure": {"cell": {"a": 7.952, "b": 8.608, "c": 12.976, "alpha": 99.42, "beta": 99.33, "gamma": 94.62}, "sites": [["Fe", "2i", 0.0275, 0.3256, 0.3], ["Fe", "2i", 0.1605, 0.4267, 0.7301], ["H", "2i", 0.0421, 0.3264, 0.8937], ["H", "2i", 0.1043, 0.0759, 0.1699], ["H", "2i", 0.1299, 0.6024, 0.916], ["H", "2i", 0.2508, 0.812, 0.1076], ["H", "2i", 0.3227, 0.4718, 0.2531], ["H", "2i", 0.3304, 0.2574, 0.2404], ["H", "2i", 0.3044, 0.2675, 0.9997], ["H", "2i", 0.3598, 0.0991, 0.0563], ["H", "2i", 0.3984, 0.7643, 0.4868], ["H", "2i", 0.4213, 0.1242, 0.9346], ["H", "2i", 0.4173, 0.0548, 0.5892], ["H", "2i", 0.5076, 0.9707, 0.2227], ["C", "2i", 0.0172, 0.5562, 0.8567], ["C", "2i", 0.0166, 0.1644, 0.1586], ["C", "2i", 0.0159, 0.6136, 0.1685], ["C", "2i", 0.0951, 0.3235, 0.1625], ["C", "2i", 0.1374, 0.222, 0.3886], ["C", "2i", 0.1502, 0.2203, 0.7067], ["C", "2i", 0.1526, 0.9035, 0.9024], ["C", "2i", 0.1726, 0.7438, 0.6758], ["C", "2i", 0.1766, 0.7016, 0.2327], ["C", "2i", 0.22, 0.691, 0.3404], ["C", "2i", 0.2538, 0.3549, 0.2329], ["C", "2i", 0.2938, 0.4639, 0.6373], ["C", "2i", 0.2821, 0.8025, 0.1908], ["C", "2i", 0.3463, 0.4688, 0.8305], ["C", "2i", 0.322, 0.1426, 0.9826], ["C", "2i", 0.3668, 0.7751, 0.4041], ["C", "2i", 0.4275, 0.8901, 0.255], ["C", "2i", 0.4703, 0.8762, 0.361], ["O", "2i", 0.1332, 0.0848, 0.6887], ["O", "2i", 0.1591, 0.0631, 0.9262], ["O", "2i", 0.207, 0.1519, 0.4475], ["O", "2i", 0.2751, 0.834, 0.93], ["O", "2i", 0.3007, 0.8045, 0.6635], ["O", "2i", 0.3828, 0.4784, 0.5777], ["O", "2i", 0.4714, 0.494, 0.8909], ["S", "2i", 0.0726, 0.5752, 0.3944]], "relaxed_in": "r²SCAN+rVV10", "starting_structure": "a measured one from the Crystallography Open Database"}, "ground_state": {"method": "r²SCAN+rVV10", "program": "our DFT code", "energy_above_hull_meV_per_atom": 300, "magnetic_order": "none"}, "notes_on_the_results": {"notes": ["The basins leave out 3% of the cell, where the density is under 0.001 electrons per bohr³.", "The remaining notes are on the crystal's structure and ground state.", "Its volume ends 6% smaller than in the measured structure from which it began. The calculation leaves out thermal and zero-point expansion."]}, "run_times": {"this_property": ["Our DFT code, r²SCAN+rVV10 single point with Bader charges (80 atoms, 60 k-points): 2.0 min on 16 vCPUs (Intel Xeon)."]}}